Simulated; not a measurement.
{"formula": "LiSrBiCl6", "space_group": "P-31c", "property": "orbital make-up of the electronic states", "method": {"name": "r²SCAN+rVV10, with Löwdin's projections of the states", "program": "our DFT code", "known_error": "In our tests on 61 crystals, our DFT code and VASP agreed within 0.05 eV on a centre and 1 point on a share nine times in ten, but another choice of orbitals often changes a share by 10 to 60% of itself, and typically moves a centre by 0.1 eV, or by 0.3 for an early metal's d and 0.7 for a metal's p."}, "notes": ["Our DFT code projects the states on free atoms' orbitals, made orthogonal by Löwdin's method, and our own script averages over energy, so counts and shares are approximate.", "A shell's centre is the mean energy of the middle 80% of its filled states, over all its element's atoms, and its marks are the means around their 10% and 90% points. Its count includes its share of the bonds, so a formally empty shell has one too.", "Energies are from the valence-band top, and states are counted down to −17 eV. A shell may have gaps between its marks, so its centre is a mean and needn't be a level. Weight in a distant band can pull a mark far out, and the centre too.", "The shares of the highest filled and the lowest empty state are means over any states that are degenerate with them. Those within 0.3 eV can differ, since a flatter band nearby can outweigh that state.", "The rest of the states lies in shells that aren't named, such as most elements' outer s, or in no orbital, as between the atoms. Most metals' empty p shells aren't projected on, so their neighbours' counts and shares take in part of that weight.", "The empty d shell of Sr is projected on for the shares, and not for the counts.", "The d shell of Sr is wide enough to take in part of the neighbours' states, so its weight in the filled states can be too high.", "These states are calculated without spin–orbit coupling, which would split Bi 6p.", "The remaining notes are on the crystal's structure and ground state.", "Without spin–orbit coupling, the gap in r²SCAN+rVV10 of a compound of Pb, Bi or Po can be far wider than the real one, as it is in PbTe and Bi₂Te₃.", "With spin–orbit coupling a gap in r²SCAN+rVV10 is usually too narrow, so it needn't be nearer the real one than the gap without."], "values": {"filled_shells": {"Bi 6s": {"electrons_per_atom": 2.0, "centre_eV": -8.66, "lower_mark_eV": -12.6, "upper_mark_eV": -1.2}, "Bi 6p": {"electrons_per_atom": 1.8, "centre_eV": null, "lower_mark_eV": null, "upper_mark_eV": -2.6}, "Cl 3p": {"electrons_per_atom": 5.6, "centre_eV": -1.46, "lower_mark_eV": -2.9, "upper_mark_eV": -0.4}}, "shares_within_0.3_eV_of_the_valence_band_top_percent": {"Cl 3p": 83, "Bi 6s": 14, "Sr 4d": 2, "the rest": 1}, "shares_within_0.3_eV_of_the_conduction_band_bottom_percent": {"Bi 6p": 62, "Cl 3p": 24, "Sr 4d": 1, "the rest": 13}, "shares_of_the_highest_filled_state_percent": {"Cl 3p": 84, "Bi 6s": 13, "Sr 4d": 2, "the rest": 1}, "shares_of_the_lowest_empty_state_percent": {"Bi 6p": 59, "Cl 3p": 21, "Sr 4d": 1, "the rest": 20}}, "structure": {"cell": {"a": 6.992, "c": 11.545}, "sites": [["Li", "2b", 0, 0, 0], ["Sr", "2c", "1/3", "2/3", 0.25], ["Bi", "2d", "2/3", "1/3", 0.25], ["Cl", "12i", 0.0177, 0.3345, 0.6193]], "relaxed_in": "r²SCAN+rVV10", "starting_structure": "a calculated one from the Alexandria database"}, "ground_state": {"method": "r²SCAN+rVV10", "program": "our DFT code", "energy_above_hull_meV_per_atom": 65, "magnetic_order": "none"}, "notes_on_the_results": {"notes": ["Part of Bi 6p lies far down, among the s bands, which pull its lower mark down to −13.7 eV, and can pull its centre too, which comes out at −4.39 eV, so neither is given as a value."]}, "run_times": {"this_property": ["Our DFT code, r²SCAN+rVV10 single point with density of states, 2 runs (18 atoms, 48 k-points, 405-point k-mesh for the density of states): 16 to 30 s each on 16 vCPUs.", "Of these, the runs added for the analysis of the shells (methods run: r²SCAN+rVV10) used 8.0 vCPU-minutes.", "Of these, the runs added for the analysis of the band edges (methods run: r²SCAN+rVV10) used 4.3 vCPU-minutes.", "A calculation may also rest on runs that weren't added for it."]}}